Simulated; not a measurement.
{"formula": "PtAg6Au12", "space_group": "R-3", "property": "Bader charges", "method": {"name": "r²SCAN, with Bader's analysis of the density", "program": "our DFT code", "known_error": "In our tests on over 100 crystals, our DFT code's and VASP's mean charges of an element differed by 0.01 e in the median, and by about 0.3 e at most, in perchlorates, where our DFT code's match a calculation with all the electrons."}, "notes": ["A Bader charge is not an oxidation state: in a salt it's usually smaller, and in an alloy it also counts how the atoms share the space.", "Our own script averages the atoms' charges, and gives any maximum of the density on a bond between two like atoms of a non-metal or metalloid to those atoms.", "Electrons between the atoms, as in an electride, count as an atom's unless the density has a maximum there.", "The values leave out spin–orbit coupling."], "values": {"mean_charges_e": {"Pt": -0.29, "Ag": 0.22, "Au": -0.09}, "mean_basin_volumes_Å3": {"Pt": 18.6, "Ag": 15.7, "Au": 18.0}}, "structure": {"cell": {"a": 12.622, "c": 7.146}, "sites": [["Pt", "3a", 0, 0, 0], ["Ag", "18f", 0.0181, 0.1397, 0.6663], ["Au", "18f", 0.0347, 0.2808, 0.3334], ["Au", "18f", 0.073, 0.5606, 0.6686]], "relaxed_in": "r²SCAN", "starting_structure": "a calculated one from the Alexandria database"}, "ground_state": {"method": "r²SCAN", "program": "our DFT code", "energy_above_hull_meV_per_atom": 22, "magnetic_order": "none"}, "run_times": {"this_property": ["Our DFT code, r²SCAN single point with Bader charges (19 atoms, 256 k-points): 19 s on 16 vCPUs (Intel Xeon)."]}}